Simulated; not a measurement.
{"formula": "CeSiBO5", "space_group": "P3_1", "property": "Bader charges", "method": {"name": "r²SCAN+U (U = 1 eV on Ce), with Bader's analysis of the density", "program": "our DFT code", "known_error": "In our tests on over 100 crystals, our DFT code's and VASP's mean charges of an element differed by 0.01 e in the median, and by about 0.3 e at most, in perchlorates, where our DFT code's match a calculation with all the electrons."}, "notes": ["Sites are numbered by element in the order of the structure's list, and are given only where an element's atoms differ by 0.05 e or more.", "A Bader charge is not an oxidation state: in a salt it's usually smaller, and in an alloy it also counts how the atoms share the space.", "Our own script averages the atoms' charges, and gives any maximum of the density on a bond between two like atoms of a non-metal or metalloid to those atoms.", "The remaining notes are on the crystal's structure and ground state.", "In our tests on UO₂, CeO₂ and CeF₃, the gap in r²SCAN+U was about 1 to 3 eV too narrow (against the measured gaps in Chen and Kaltsoyannis, J. Phys. Chem. C 126, 11426, 2022; Lukens et al., Chemical Science, 2023; and Itoh et al., Journal of Luminescence, 2009).", "r²SCAN+U can choose the wrong magnetic order, or give one to a crystal that really has none."], "caution": "The crystal's structure or ground state is in some doubt; see the notes after the results.", "structure": {"cell": {"a": 6.858, "c": 6.698}, "sites": [["Ce", "3a", 0.0006, 0.412, 0], ["Si", "3a", 0.0018, 0.4168, 0.4989], ["B", "3a", -0.0141, 0.8852, 0.0264], ["O", "3a", -0.0057, 0.0535, 0.8912], ["O", "3a", 0.14, 0.3315, 0.3524], ["O", "3a", 0.1484, 0.6035, 0.6631], ["O", "3a", 0.3486, 0.1538, 0.3084], ["O", "3a", 0.5275, 0.3913, 0.6718]], "relaxed_in": "r²SCAN+U (U = 1 eV on Ce)", "starting_structure": "a measured one from the Crystallography Open Database"}, "values": {"mean_charges_e": {"Ce": 2.28, "Si": 3.31, "B": 2.44, "O": -1.61}, "charges_of_unlike_sites_e": {"O1": -1.62, "O2": -1.64, "O3": -1.57, "O4": -1.64, "O5": -1.57}, "mean_basin_volumes_Å3": {"Ce": 17.3, "Si": 2.8, "B": 1.1, "O": 13.9}}, "ground_state": {"method": "r²SCAN+U", "program": "our DFT code", "energy_above_hull_meV_per_atom": 0, "magnetic_order": "ferromagnetic", "kind_of_order_is_decided_in_this_method": false}, "notes_on_the_results": {"notes": ["The remaining notes are on the crystal's structure and ground state.", "The magnetic order is undecided, since the lowest states are too close to rank with confidence."]}, "run_times": {"this_property": ["Our DFT code, r²SCAN+U single point with Bader charges (24 atoms, 180 k-points, spin-polarised): 78 s on 16 vCPUs (AMD EPYC)."]}}